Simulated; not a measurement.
{"formula": "Y2SiO5", "space_group": "P2_1/c", "property": "thermal expansion", "method": {"name": "the quasi-harmonic approximation to first order (Grüneisen's relation), by finite displacements in r²SCAN", "program": "The DFT code for the forces and stresses, with our own scripts for the phonons and their sums", "known_error": "In our test of r²SCAN on 31 insulators without moments, mostly simple and all bonded in three dimensions, the mean coefficient near 300 K was typically 9% from the measured one, and nine in ten were within 20%, while the seven whose axes were compared, all uniaxial, were typically 1 × 10⁻⁶/K off along an axis and 4 at worst, which a crystal that expands more may exceed."}, "notes": ["The phonons are frozen waves at 4 special wavevectors, in supercells of up to 64 atoms, with the crystal pulled and pushed by up to 0.8%.", "The modes and the stiffness are kept as at 0 K, so above 300 K a real crystal's coefficient usually rises further than these do.", "The full quasi-harmonic approximation, which lets the crystal soften as it swells and here, as a simplification, takes each frequency as a straight line in the strain, tends to overshoot in insulators.", "The listed modes are at the volume of 0 K, and their Grüneisen parameters are for pressure from all sides. A single mode's is less sure than a group's, above all at a low frequency.", "Left out are defects, melting and other changes of phase, and any anharmonicity beyond the modes' shift with strain.", "A mean coefficient is over the directions, and at one temperature unless a range is named. The bulk moduli are Reuss's bound. Those at 0 and 300 K are the static lattice's at those temperatures' volumes, so they have only the softening that comes from swelling. The modes are grouped by frequency, and their Grüneisen parameters are weighted by heat capacity. Those, the thermal pressures and any compliances are at the volume of 0 K with zero-point motion, and the mean coefficient is the thermal pressure over three times the modulus there.", "Wavevectors q are in the reciprocal axes of the conventional cell.", "The remaining notes are on the crystal's structure and ground state.", "The gap in r²SCAN is typically 20 to 30% too narrow, by our tests."], "caution": "Some of these results are doubtful; see the notes after them.", "values": {"mean_linear_expansion_at_300_K_1e-6_per_K": 6.7, "expansion_by_axis_at_300_K_1e-6_per_K": {"a": 5.7, "b": 13.9, "c": 3.9}, "principal_expansions_at_300_K_1e-6_per_K": [-3.3, 9.4, 13.9], "mean_linear_expansion_by_temperature_1e-6_per_K": {"100 K": null, "200 K": 5.5, "300 K": 6.7, "400 K": 7.3, "500 K": 7.7, "700 K": 8.1, "1000 K": 8.4, "1300 K": null}, "mean_linear_expansion_from_300_to_1000_K_1e-6_per_K": 7.9, "fully_quasi_harmonic_expansion_at_300_K_1e-6_per_K": 6.9, "mean_gruneisen_parameter_at_300_K": 1.23, "mean_frequency_by_third_of_the_modes_cm-1": {"lowest": 159, "middle": 341, "highest": 725}, "gruneisen_parameter_by_third_of_the_modes": {"lowest": 1.5, "middle": 1.2, "highest": 0.7}, "part_of_mean_expansion_by_third_of_the_modes_1e-6_per_K": {"lowest": 3.5, "middle": 2.4, "highest": 0.8}, "thermal_pressure_at_300_K_MPa_per_K": 2.9, "zero_point_swelling_percent_of_volume": 0.66, "volume_at_300_K_Å3_per_atom": 12.62, "density_at_300_K_g_per_cm3": 4.7, "static_bulk_modulus_GPa": 151, "bulk_modulus_at_0_K_GPa": 146, "bulk_modulus_at_300_K_GPa": 145, "heat_capacity_at_constant_pressure_at_300_K_J_per_K_mol_atoms": 18.2, "specific_heat_at_300_K_J_per_g_K": 0.509, "calculated_wavevectors": [{"at": "q = (1/2, 0, 0)", "percent_of_zone": 25.0, "modes_as_cm-1_and_gruneisen_parameter": [[48, 5.2], [51, 0.6], [82, 0.3], [83, 1.8], [95, 1.2], [97, -1.5], [115, 1.8], [117, 0.5], [123, 3.2], [124, 1.3], [126, 3.4], [132, 1.9], [140, 2.0], [144, 1.7], [146, 2.2], [149, 1.7], [157, 0.9], [166, 1.1], [173, 1.32], [173, 1.73], [184, 0.63], [193, 1.41], [196, 1.75], [201, 1.54], [202, 1.4], [203, 1.54], [208, 1.34], [209, 1.36], [212, 1.94], [232, 1.26], [237, 1.16], [239, 0.96], [241, 1.01], [249, 1.47], [253, 1.4], [257, 0.97], [265, 1.29], [273, 1.98], [274, 1.81], [274, 1.51], [287, 1.31], [294, 1.61], [295, 1.74], [300, 1.2], [304, 1.72], [316, 1.0], [322, 1.34], [328, 1.01], [334, 0.96], [348, 0.93], [355, 1.36], [358, 1.25], [382, 1.09], [384, 1.03], [394, 1.07], [403, 1.19], [403, 0.96], [408, 0.72], [419, 0.85], [430, 0.96], [442, 0.72], [443, 0.87], [453, 0.83], [464, 0.8], [471, 0.37], [473, 0.59], [480, 0.54], [492, 0.71], [494, 0.91], [523, 0.91], [524, 0.49], [526, 0.5], [532, 0.52], [548, 0.67], [557, 0.54], [562, 0.64], [568, 0.57], [568, 0.6], [579, 0.64], [581, 0.65], [839, 1.02], [840, 1.08], [843, 1.09], [844, 1.02], [867, 0.93], [868, 0.92], [875, 0.96], [881, 0.89], [912, 0.96], [927, 0.97], [953, 0.95], [966, 0.93], [999, 1.02], [1014, 0.98], [1037, 0.99], [1043, 0.93]]}, {"at": "q = (1/2, 1/2, 0)", "percent_of_zone": 25.0, "modes_as_cm-1_and_gruneisen_parameter": [[71, 4.3], [71, 4.3], [96, 2.0], [96, 2.0], [105, -0.1], [105, -0.1], [114, -0.1], [114, -0.1], [132, 2.2], [132, 2.2], [137, 1.3], [137, 1.3], [147, 1.6], [147, 1.6], [160, 2.1], [160, 2.1], [163, 1.5], [163, 1.5], [168, 1.9], [168, 1.9], [187, 1.01], [187, 1.01], [197, 1.01], [197, 1.01], [210, 1.13], [210, 1.13], [217, 1.5], [217, 1.5], [222, 1.07], [222, 1.07], [233, 1.46], [233, 1.46], [238, 2.06], [238, 2.06], [263, 1.33], [263, 1.33], [267, 1.25], [267, 1.25], [278, 1.57], [278, 1.57], [287, 0.83], [287, 0.83], [295, 1.79], [295, 1.79], [301, 1.4], [301, 1.4], [317, 1.39], [317, 1.39], [338, 1.1], [338, 1.1], [360, 1.2], [360, 1.2], [390, 0.92], [390, 0.92], [397, 0.92], [397, 0.92], [404, 0.82], [404, 0.82], [421, 0.86], [421, 0.86], [431, 0.94], [431, 0.94], [453, 0.87], [453, 0.87], [471, 0.56], [471, 0.56], [488, 0.82], [488, 0.82], [501, 0.66], [501, 0.66], [516, 0.45], [516, 0.45], [550, 0.61], [550, 0.61], [561, 0.58], [561, 0.58], [568, 0.69], [568, 0.69], [590, 0.57], [590, 0.57], [839, 1.04], [839, 1.04], [852, 1.03], [852, 1.03], [863, 0.96], [863, 0.96], [877, 0.93], [877, 0.93], [917, 0.97], [917, 0.97], [937, 0.95], [937, 0.95], [1001, 1.04], [1001, 1.04], [1068, 0.91], [1068, 0.91]]}, {"at": "q = (1/2, 0, 1/2)", "percent_of_zone": 25.0, "modes_as_cm-1_and_gruneisen_parameter": [[91, -0.2], [91, -0.2], [99, 0.6], [99, 0.6], [109, 3.5], [109, 3.5], [118, 1.3], [118, 1.3], [125, 0.9], [125, 0.9], [131, 1.8], [131, 1.8], [144, -0.2], [144, -0.2], [151, 1.8], [151, 1.8], [165, 0.6], [165, 0.6], [173, 1.82], [173, 1.82], [179, 1.85], [179, 1.85], [186, 2.62], [186, 2.62], [208, 1.32], [208, 1.32], [214, 1.25], [214, 1.25], [223, 1.67], [223, 1.67], [237, 1.74], [237, 1.74], [251, 1.85], [251, 1.85], [254, 1.36], [254, 1.36], [260, 1.12], [260, 1.12], [280, 1.54], [280, 1.54], [287, 1.38], [287, 1.38], [294, 0.9], [294, 0.9], [296, 1.45], [296, 1.45], [317, 1.4], [317, 1.4], [351, 1.03], [351, 1.03], [366, 1.08], [366, 1.08], [382, 0.9], [382, 0.9], [398, 0.98], [398, 0.98], [408, 0.94], [408, 0.94], [421, 0.94], [421, 0.94], [426, 0.78], [426, 0.78], [461, 0.76], [461, 0.76], [475, 0.82], [475, 0.82], [484, 0.61], [484, 0.61], [508, 0.67], [508, 0.67], [514, 0.55], [514, 0.55], [547, 0.5], [547, 0.5], [560, 0.56], [560, 0.56], [563, 0.69], [563, 0.69], [588, 0.68], [588, 0.68], [844, 1.04], [844, 1.04], [855, 0.94], [855, 0.94], [872, 0.94], [872, 0.94], [890, 1.0], [890, 1.0], [919, 0.96], [919, 0.96], [939, 0.94], [939, 0.94], [1008, 1.01], [1008, 1.01], [1034, 0.97], [1034, 0.97]]}, {"at": "q = (1/2, 1/2, 1/2)", "percent_of_zone": 25.0, "modes_as_cm-1_and_gruneisen_parameter": [[88, 2.8], [88, 2.8], [112, 0.8], [112, 0.8], [113, 1.8], [113, 1.8], [123, 1.5], [123, 1.5], [127, 2.0], [127, 2.0], [139, 1.2], [139, 1.2], [154, 1.2], [154, 1.2], [161, 1.6], [161, 1.6], [161, 1.5], [161, 1.5], [170, 0.65], [170, 0.65], [193, 1.44], [193, 1.44], [202, 1.16], [202, 1.16], [206, 1.54], [206, 1.54], [212, 1.24], [212, 1.24], [215, 1.46], [215, 1.46], [236, 2.17], [236, 2.17], [240, 1.44], [240, 1.44], [261, 1.43], [261, 1.43], [262, 1.19], [262, 1.19], [268, 1.31], [268, 1.31], [289, 1.25], [289, 1.25], [293, 1.28], [293, 1.28], [305, 1.28], [305, 1.28], [313, 1.69], [313, 1.69], [359, 1.16], [359, 1.16], [367, 1.18], [367, 1.18], [369, 0.94], [369, 0.94], [383, 0.78], [383, 0.78], [408, 0.7], [408, 0.7], [424, 0.84], [424, 0.84], [440, 0.8], [440, 0.8], [442, 1.15], [442, 1.15], [477, 0.82], [477, 0.82], [488, 0.47], [488, 0.47], [498, 0.44], [498, 0.44], [514, 0.63], [514, 0.63], [554, 0.67], [554, 0.67], [564, 0.54], [564, 0.54], [568, 0.65], [568, 0.65], [583, 0.65], [583, 0.65], [849, 1.0], [849, 1.0], [850, 1.05], [850, 1.05], [871, 0.92], [871, 0.92], [875, 1.0], [875, 1.0], [929, 0.96], [929, 0.96], [931, 0.94], [931, 0.94], [1003, 1.03], [1003, 1.03], [1053, 0.93], [1053, 0.93]]}]}, "measured": ["Measured on Y2SiO5 (X2, C2/c): bulk modulus 108 GPa (ceramic).", "Measured on Y2SiO5 (C2/c): bulk modulus 108 GPa (polycrystal, impulse excitation).", "Measured on Y2SiO5 (C2/c): density 4.54 g/cm³.", "Measured on Y2SiO5 (monoclinic C2/c): density 4.44 g/cm³ (single crystal).", "Measured on Y2SiO5 (C2/c): linear thermal expansion coefficient 8 10⁻⁶/K (approximate value).", "Measured on Y2SiO5 (phase not stated): linear thermal expansion coefficient 6.67 10⁻⁶/K (ceramic, 298 to 1723 K).", "Measured on Y2SiO5 (C2/c): volume 13.32 Å³/atom (diffraction).", "Measured on Y2SiO5 (C2/c): volume 13.83 Å³/atom (diffraction)."], "structure": {"cell": {"a": 9.051, "b": 6.872, "c": 6.689, "beta": 106.13}, "sites": [["Y", "4e", 0.0268, 0.1253, 0.2325], ["Y", "4e", 0.3763, 0.1394, 0.0621], ["Si", "4e", 0.2995, 0.5884, 0.0277], ["O", "4e", 0.1153, 0.6352, 0.9922], ["O", "4e", 0.1139, 0.119, 0.94], ["O", "4e", 0.292, 0.0713, 0.3404], ["O", "4e", 0.3747, 0.0487, 0.728], ["O", "4e", 0.3961, 0.7188, 0.5216]], "relaxed_in": "r²SCAN", "starting_structure": "a calculated one from the Open Quantum Materials Database"}, "ground_state": {"method": "r²SCAN", "program": "dft", "energy_above_hull_meV_per_atom": 12, "magnetic_order": "none"}, "notes_on_the_results": {"notes": ["As a check, a set that samples the zone more coarsely (one special wavevector, in a supercell of 64 atoms) gives a mean coefficient of 6.8 × 10⁻⁶/K and a mean Grüneisen parameter of 1.25, both at 300 K. In one direction the two sets' coefficients differ by up to 2.6 × 10⁻⁶/K. Both sets were chosen by the learned potentials PET-OMAD and PET-OMat, which give 7.9 and 9.4 × 10⁻⁶/K for the mean coefficient at 300 K, on structures that the potentials relaxed and DFT didn't.", "By 1300 K its length in one direction has changed by over 1.7%, beyond which this first-order theory isn't trusted. At face value, and if the crystal stays solid, its mean coefficient is 8.5 × 10⁻⁶/K at 1300 K, which isn't counted as a result.", "At 100 K these wavevectors give a mean coefficient of 3.1 × 10⁻⁶/K, which may be far off and isn't counted as a result, since they stand poorly for the lowest modes.", "In the coarser set of wavevectors, the Grüneisen parameters of the groups of modes differ by up to 0.04, and their mean frequencies by up to 1%.", "Modes with a negative Grüneisen parameter cancel under 1% of what the rest adds to the mean coefficient. In the coarser set that share is 1%.", "In so low a symmetry the expansion's principal directions needn't be the cell's axes. That of the lowest coefficient lies at 57° to a, 90° to b and 49° to c, and that of the highest at 90° to a, 0° to b and 90° to c. At the rate that holds at 300 K, β changes by +0.69° for each 1000 K.", "In DFT the crystal has no imaginary mode at the wavevectors that were calculated for these numbers, near the volume that zero-point motion gives it. It is stable throughout the zone in the learned potentials PET-OMAD and PET-OMat, on structures that the potentials relaxed and DFT didn't. But in the learned potential PET-MAD, which relaxes the structure in place of DFT, the crystal has an imaginary mode of 36i cm⁻¹ at rest or under a slight strain. None of the distortions that DFT tried, which a separate search in learned potentials chose and which were frozen in with nothing relaxed, lowers its energy by as much as 0.3 meV per atom. If it has a very soft mode after all, so few wavevectors miss what that adds.", "A separate calculation of its harmonic spectrum, by frozen waves, found no imaginary mode at its own wavevectors.", "The remaining notes are on the crystal's structure and ground state.", "The crystal lies 12 meV per atom above another structure of this formula, a measured one (COD 1542007) in space group C2/c."]}, "run_times": {"this_property": ["The learned potential PET-OMAD, relaxation, and quasi-harmonic phonons in supercells (32-atom unit cell): 6.8 min on 16 vCPUs (AMD EPYC).", "The learned potential PET-MAD, relaxation, and quasi-harmonic phonons in supercells (32-atom unit cell): 8.8 min on 16 vCPUs (AMD EPYC).", "The learned potential PET-OMat, relaxation, and quasi-harmonic phonons in supercells (32-atom unit cell): 7.2 min on 16 vCPUs (AMD EPYC).", "The learned potential PET-MAD, search for soft phonons and shears in small supercells, with nothing relaxed (32-atom unit cell, 8 irreducible q-points): 2.0 min on 4 vCPUs (AMD EPYC).", "The learned potential PET-OMat, search for soft phonons and shears in small supercells, with nothing relaxed (32-atom unit cell, 8 irreducible q-points): 94 s on 4 vCPUs (AMD EPYC).", "r²SCAN single point, 853 runs: from 4 s (32 atoms, 60 k-points) to 51 s (64 atoms, 18 k-points) on 16 vCPUs, summing to 4.3 h.", "Together these used 74 vCPU-hours."]}}